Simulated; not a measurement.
{"formula": "Na3AlH6", "space_group": "P2_1/c", "property": "effective masses", "method": {"name": "r²SCAN without spin–orbit coupling or phonons, as the bare bands' conductivity masses, averaged over each edge's carriers at 300 K", "program": "The DFT code and BoltzTraP2 26.3.1", "known_error": "In our tests against HSE06 with spin–orbit coupling, r²SCAN's mean masses were 8% off for the electrons of 12 semiconductors and 13% off for the holes of nine, which were mostly too light."}, "notes": ["A carrier's mass is the harmonic mean over directions.", "The distance to the next band is the least at one k-point, among the states within 0.1 eV of the edge.", "The remaining notes are on the crystal's structure and ground state.", "The gap in r²SCAN is typically 20 to 30% too narrow, by our tests."], "values": {"electron_mass_mₑ": 0.45, "electron_masses_by_direction_mₑ": {"along b": 0.41, "at 15° from the normal to the ab plane": 0.46, "at 15° from a": 0.51}, "electron_density_of_states_mass_mₑ": 0.44, "effective_density_of_conduction_states_at_300_K_per_cm3": 7.4e+18, "conduction_bottom_at": "Γ", "distance_to_the_next_conduction_band_eV": 0.82, "hole_mass_mₑ": 2.0, "hole_masses_by_direction_mₑ": {"at 4° from c": 1.2, "along b": 2.3, "at 4° from the normal to the bc plane": 4.5}, "hole_density_of_states_mass_mₑ": 2.4, "effective_density_of_valence_states_at_300_K_per_cm3": 9.1e+19, "valence_top_at": "Γ", "distance_to_the_next_valence_band_eV": 0.29}, "structure": {"cell": {"a": 5.312, "b": 5.503, "c": 9.297, "beta": 124.8}, "sites": [["Na", "2a", 0, 0, 0], ["Na", "4e", 0.2581, 0.0482, 0.7474], ["Al", "2d", 0.5, 0, 0.5], ["H", "4e", 0.1841, 0.045, 0.283], ["H", "4e", 0.2732, 0.6699, 0.0443], ["H", "4e", 0.3994, 0.2327, 0.0612]], "relaxed_in": "r²SCAN", "starting_structure": "a measured one, of the deuterated compound, from the Crystallography Open Database"}, "ground_state": {"method": "r²SCAN", "program": "dft", "energy_above_hull_meV_per_atom": 0, "magnetic_order": "none"}, "run_times": {"this_property": ["r²SCAN single point with band energies, 6 runs (20 atoms, 36 k-points): from 5 s (bands at 74 k-points) to 10 s (bands at 320 k-points) on 16 vCPUs (AMD EPYC), summing to 42 s.", "BoltzTraP2, band interpolation and Boltzmann transport (20 atoms, 3 bands, 638 irreducible k-points): 23 s on 4 vCPUs (AMD EPYC).", "Together these used 13 vCPU-minutes."]}}